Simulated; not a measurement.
{"formula": "CaLa2Ni6", "space_group": "P6/mmm", "property": "magnetic ground state among collinear orders", "method": {"name": "r²SCAN", "program": "dft", "known_error": "On metals of V to Ni other than oxides and halides in our tests, it told rightly whether a magnet has a net moment or is an antiferromagnet in 82 of 96, made strong magnets' net moments 14% too large on average, and gave moments to 13 of 22 that have no magnetic order. Its competing phases and elements may have used any of our builds. Put on one zero, their energies agreed within 0.13 meV per atom in nine of ten, but about one magnetic run in fifty ended in another state."}, "notes": ["The moments are spins alone, and a site's is that within a sphere whose radius is about 0.4 of its atom's shortest bond.", "Plain r²SCAN's moments in the antiferromagnetic metals that we tested were about right where the measured ones are large, but 1 to 2 μB too high where those are about 2 μB or less. Plain r²SCAN also gives moments, small or large, to many metals that have no magnetic order."], "caution": "Some of these results are doubtful; see the notes after them.", "values": {"magnetic_order": "antiferromagnetic", "kind_of_order_is_decided_in_this_method": false, "net_moment_μB_per_formula_unit": 0.0, "site_moments_μB": {"Ni": [0.32, -0.32]}, "list_of_orders": [{"order": "the ground state's order (spins opposed in all of the Ni–Ni pairs at 4.06 Å)", "energy_meV_per_magnetic_atom": -2.2}, {"order": "parallel spins", "energy_meV_per_magnetic_atom": 0}, {"order": "no moments", "energy_meV_per_magnetic_atom": 10.4}]}, "structure": {"cell": {"a": 6.914, "c": 4.056}, "sites": [["Ca", "1a", 0, 0, 0], ["La", "2c", "1/3", "2/3", 0], ["Ni", "6k", 0.3331, 0, 0.5]], "relaxed_in": "r²SCAN", "starting_structure": "a calculated one from the Alexandria database"}, "ground_state": {"method": "r²SCAN", "program": "dft", "energy_above_hull_meV_per_atom": 45}, "notes_on_the_results": {"notes": ["By their coarse meshes of k-points, the list's energies can be several meV off.", "The magnetic order is undecided, since the lowest states are too close to rank with confidence. One of them has a net moment of 1.3 μB per formula unit, and the values are for another. Spins are parallel out to 3.99 Å, and opposed in all of the Ni–Ni pairs at 4.06 Å and in none at 4.61 Å. The spins form alternating (001) layers, 4.1 Å apart. DFT often gives a metal weak moments that the real one lacks, so this one's may not be real.", "This is the lowest state found from 11 collinear starts. The list's distances and energies, per Ni, are from rougher runs with fewer k-points, on the structure relaxed from parallel spins. With the full k-points, and relaxed only where that promised a gain, this state lies 2.4 meV per Ni below parallel spins. Relaxing this order promised next to no gain, so its structure is the one to which the parallel start relaxed."]}}